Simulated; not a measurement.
{"formula": "Li2(SH)(SeH)", "space_group": "Pmc2_1", "property": "effective masses", "method": {"name": "r²SCAN without spin–orbit coupling or phonons, as the bare bands' conductivity masses, averaged over each edge's carriers at 300 K", "program": "The DFT code and BoltzTraP2 26.3.1", "known_error": "In our tests against HSE06 with spin–orbit coupling, r²SCAN's mean masses were 8% off for the electrons of 12 semiconductors and 13% off for the holes of nine, which were mostly too light."}, "notes": ["A carrier's mass is the harmonic mean over directions.", "The distance to the next band is the least at one k-point, among the states within 0.1 eV of the edge.", "The remaining notes are on the crystal's structure and ground state.", "The gap in r²SCAN is typically 20 to 30% too narrow, by our tests."], "structure": {"cell": {"a": 6.23, "b": 4.125, "c": 7.956}, "sites": [["Li", "4c", 0.2576, 0.0028, 0], ["H", "2a", 0, 0.5002, 0.3041], ["H", "2b", 0.5, 0.3564, 0.7472], ["Se", "2a", 0, 0.4967, 0.4882], ["S", "2b", 0.5, 0.0304, 0.749]], "relaxed_in": "r²SCAN", "starting_structure": "a calculated one, made by putting other elements into a structure from the Materials Project or the Crystallography Open Database and relaxing it with the learned potential PET-OMat"}, "values": {"electron_mass_mₑ": 0.47, "electron_masses_by_direction_mₑ": {"along c": 0.21, "along b": 1.2, "along a": 1.4}, "electron_density_of_states_mass_mₑ": 0.64, "effective_density_of_conduction_states_at_300_K_per_cm3": 1.3e+19, "conduction_bottom_at": "Γ", "distance_to_the_next_conduction_band_eV": 0.41, "hole_mass_mₑ": 1.0, "hole_masses_by_direction_mₑ": {"along a": 0.52, "along b": 1.7, "along c": 2.3}, "hole_density_of_states_mass_mₑ": 1.2, "effective_density_of_valence_states_at_300_K_per_cm3": 3.2e+19, "valence_top_at": "Γ", "distance_to_the_next_valence_band_eV": 0.16}, "ground_state": {"method": "r²SCAN", "program": "dft", "energy_above_hull_meV_per_atom": 2, "magnetic_order": "none"}, "run_times": {"this_property": ["r²SCAN single point with band energies (12 atoms, 54 k-points, bands at 60 k-points): 10 s on 4 vCPUs (Intel Xeon).", "r²SCAN single point with band energies, 5 runs (12 atoms, 54 k-points): from 9 s (bands at 98 k-points) to 36 s (bands at 320 k-points) on 16 vCPUs (Intel Xeon), summing to 86 s.", "BoltzTraP2, band interpolation and Boltzmann transport (12 atoms, 6 bands, 578 irreducible k-points): 27 s on 4 vCPUs (AMD EPYC).", "Together these used 25 vCPU-minutes."]}}